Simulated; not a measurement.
{"material": "amorphous SiO₂/largely crystalline HfO₂ with an oxide layer of 75% Ta and 25% Sr", "family": "dipole layers between amorphous silica and largely crystalline hafnia", "design": {"dopant": "Ta", "codopant": "Sr", "share": 25}, "added_cations_1e14_per_cm2": {"Sr": 1.81, "Ta": 5.44}, "method": "Learned potentials made this structure. NEP89 quenched the two films, and PET-MAD relaxed them, and then, with every mass set to 25 u, melted the middle of the stack at 5000 K, held it at 3200 K for 4.5 ps, cooled it to 1400 K in 9 ps and then to 100 K, and relaxed it. r²SCAN at 500 eV (PAW, Γ point, dipole correction) then relaxed it for up to 12 steps, towards 0.12 eV/Å. Atoms tagged 0 stayed where the potentials put them, and those tagged 2 moved as one body. The undoped stacks' and crystalline oxides' values were calculated beforehand in the DFT code, with the same PAW files. A threshold shift is the vacuum step of a blank, which is the same stack with a layer of HfO₂, less this stack's.", "check_against_measurements": "This method missed its check: for six elements, differences between mean shifts were 0.32 V off, where 0.25 was allowed and predicting no change gives 0.44. That supports a large change's direction, and not its size. The other quantities are unchecked. Measured with Sr alone, in other stacks: the most negative of five caps of unknown dose (Kirsch et al., Applied Physics Letters, 2008), whose shifts were 0.25 to 0.6 V in size (Sivasubramani et al., VLSI Symposium 2007).", "limits": "There is no silicon channel, gate metal or fixed charge, and the layer was put at the interface by hand. The potentials have no explicit long-range electrostatics. PET-MAD's energies favour large dipoles more than r²SCAN's do, so it probably exaggerates differences between layers. The slab's free faces can set its gap. The melt's height is fixed by an assumed volume for each oxide, which the added thickness mostly repeats.", "note": "This is one small glass. Its step scatters from glass to glass by 0.6 to 1.2 V, depending on the layer, so only the mean of many is a prediction. A state's shares are as the DFT code divides it among the atoms, and another division would give other shares.", "zero_of_the_shifts": "The blank only adds HfO₂ to HfO₂, which should shift nothing, yet its vacuum step lies 0.26 ± 0.05 V from that of the stack with no layer, for an unknown cause. So the zero of these shifts is unsure by about that much, and those from the blank were mostly more negative than the measured ones.", "threshold_shift_of_all_cells_V": {"mean": -0.465, "standard_error": 0.065, "cells": 127, "mean_from_the_stack_with_no_layer": -0.205}, "r2SCAN": {"vacuum_step_hafnia_less_silica_eV": -0.6, "slab_gap_eV": 3.618, "highest_filled_state_shares": {"O": 0.94, "Si": 0.0, "Hf": 0.03, "Ta": 0.02, "Sr": 0.01}, "lowest_empty_state_shares": {"O": 0.38, "Si": 0.0, "Hf": 0.09, "Ta": 0.52, "Sr": 0.01}, "threshold_shift_V": -1.09, "largest_force_left_eV_per_angstrom": 0.879, "dopants": {"Sr": {"effective_coordination_number": 4.58, "oxygen_bond_angstrom": 2.528, "share_of_its_oxygens_on_Si": 0.18, "share_of_its_oxygens_on_Hf": 0.64}, "Ta": {"effective_coordination_number": 5.41, "oxygen_bond_angstrom": 1.949, "share_of_its_oxygens_on_Si": 0.18, "share_of_its_oxygens_on_Hf": 0.71}}, "Si_O_Si_bridges": 45, "oxygens_on_one_Si": 6, "O_O_bonds": 0}, "structure_from_the_learned_potentials": {"cell_angstrom": [10.5, 10.5, 30.0], "elements": "O O O O O O O O O Si O O Si Si O Si Si Si O O O O O O O Si O O O O O Si O O O O O O O O O O Si Si Si O Si O O O Si O O O Si Si O O Si Si Si O Si O Si Si O O Si O Si Si O Hf O O O O O O O Hf Hf O O O Hf Hf O Hf O O O Hf Hf O Hf O O O Hf O O O O O O Hf O O O O Hf O O Hf O Hf Hf O O O O Hf O Hf O O O O O Hf O Hf Hf O Hf Hf O Hf O Hf O O O Ta Ta O O Sr Sr O O O O O O O O Ta O Ta O Ta Ta O O O O", "tags": "1001000100101011101011011101100011011110001100100000001011101111101100002221211212211121211222111111121212112122211111221221121112222212212221221111111111111111111111111", "positions_angstrom": [[1.501, 2.555, 10.454], [7.977, 2.748, 7.114], [0.426, 9.484, 7.697], [2.724, 9.71, 12.889], [2.584, 2.646, 5.987], [4.185, 0.449, 6.448], [9.515, 9.741, 5.51], [1.906, 5.711, 10.288], [2.039, 4.202, 8.013], [7.746, 1.691, 8.31], [9.665, 9.503, 10.063], [6.371, 1.012, 7.853], [2.581, 1.622, 9.647], [0.568, 9.525, 6.07], [5.426, 0.175, 14.977], [5.437, 5.517, 9.79], [0.338, 5.478, 13.293], [9.56, 9.828, 8.484], [4.523, 9.117, 10.991], [1.297, 8.131, 5.573], [8.48, 6.096, 10.437], [4.027, 2.38, 9.769], [8.597, 4.931, 5.873], [8.47, 8.263, 12.04], [7.521, 2.022, 9.878], [1.777, 2.977, 12.003], [0.085, 3.268, 6.485], [6.681, 6.402, 12.395], [5.854, 7.162, 9.896], [8.351, 9.051, 7.729], [9.152, 0.88, 8.314], [5.559, 10.349, 7.106], [3.397, 3.113, 12.198], [9.262, 5.911, 12.961], [2.138, 6.81, 7.749], [2.57, 0.264, 10.488], [6.712, 9.949, 10.258], [5.751, 1.765, 11.653], [0.532, 5.353, 14.86], [9.245, 4.48, 8.457], [2.243, 1.184, 8.139], [7.773, 6.522, 7.824], [8.231, 6.669, 11.939], [2.325, 6.76, 11.476], [9.147, 3.828, 6.948], [1.614, 5.299, 5.69], [4.672, 2.933, 11.177], [8.038, 7.598, 5.487], [1.598, 0.23, 5.737], [6.657, 4.666, 9.084], [1.607, 3.85, 6.495], [4.051, 5.562, 9.007], [10.165, 6.702, 6.853], [6.602, 9.758, 5.966], [6.998, 0.918, 10.965], [1.216, 6.734, 6.414], [1.407, 1.828, 13.093], [3.865, 6.597, 12.069], [5.595, 8.82, 9.83], [2.69, 1.112, 6.57], [5.189, 6.686, 13.023], [1.279, 6.669, 12.688], [9.243, 9.645, 11.637], [2.157, 8.201, 10.786], [2.991, 9.476, 11.326], [8.066, 5.465, 9.004], [5.234, 4.46, 11.049], [8.248, 0.446, 11.917], [8.619, 6.443, 6.451], [5.19, 9.317, 8.338], [2.451, 5.576, 8.761], [8.099, 9.102, 6.117], [5.477, 3.775, 22.695], [4.007, 7.276, 24.083], [2.712, 2.029, 24.458], [1.509, 5.58, 20.847], [5.154, 9.026, 24.508], [1.539, 10.497, 18.864], [6.882, 5.478, 20.756], [8.007, 3.777, 22.505], [10.353, 3.754, 19.471], [6.594, 5.526, 22.986], [1.343, 2.029, 22.983], [1.602, 1.964, 20.911], [7.914, 1.815, 16.606], [7.645, 3.603, 18.658], [1.344, 9.028, 22.98], [0.477, 1.83, 19.161], [10.405, 2.026, 24.509], [2.939, 0.285, 20.356], [4.124, 9.134, 20.523], [2.713, 9.03, 24.455], [2.711, 5.532, 24.457], [4.007, 0.276, 24.085], [8.541, 3.736, 20.531], [4.165, 1.921, 20.655], [2.932, 3.76, 20.167], [4.039, 5.548, 20.635], [4.062, 2.446, 16.293], [9.4, 5.621, 20.593], [5.556, 9.004, 19.065], [2.757, 7.278, 22.498], [9.519, 0.286, 18.702], [5.152, 5.525, 24.508], [1.571, 9.024, 20.849], [7.962, 5.528, 24.462], [5.286, 8.958, 16.924], [5.553, 1.96, 19.265], [0.227, 3.778, 22.696], [6.854, 9.012, 20.826], [0.228, 7.278, 22.695], [10.406, 9.027, 24.508], [9.258, 7.277, 24.088], [9.402, 9.033, 20.467], [2.276, 2.538, 18.633], [5.484, 5.687, 19.223], [10.268, 0.458, 14.934], [9.264, 0.272, 16.571], [4.006, 3.775, 24.086], [8.007, 0.277, 22.504], [9.606, 7.247, 18.761], [7.964, 2.029, 24.463], [8.009, 7.276, 22.504], [4.016, 0.603, 16.38], [2.066, 5.008, 18.546], [6.595, 2.028, 22.988], [4.77, 3.77, 19.03], [1.496, 7.458, 18.893], [6.845, 7.335, 18.861], [2.757, 0.278, 22.499], [5.479, 0.278, 22.696], [9.26, 0.276, 24.087], [0.228, 0.277, 22.692], [1.342, 5.529, 22.982], [2.929, 7.301, 20.384], [5.154, 2.026, 24.513], [6.595, 9.027, 22.985], [8.19, 0.258, 20.379], [5.481, 7.276, 22.695], [9.257, 3.777, 24.09], [7.963, 9.03, 24.461], [8.192, 7.278, 20.355], [2.755, 3.778, 22.502], [10.404, 5.528, 24.51], [7.099, 7.041, 15.521], [8.748, 3.425, 17.123], [0.359, 5.653, 19.124], [5.058, 5.474, 14.148], [7.966, 9.473, 15.717], [2.032, 3.781, 16.458], [9.577, 7.058, 16.025], [9.402, 1.879, 20.647], [10.441, 9.098, 17.131], [4.321, 7.312, 18.88], [7.868, 4.332, 15.649], [5.304, 8.08, 13.849], [2.372, 0.13, 15.4], [4.305, 0.381, 18.526], [9.929, 5.048, 17.403], [6.181, 9.03, 15.316], [0.048, 9.78, 12.562], [6.314, 5.406, 15.569], [5.468, 5.365, 17.137], [0.264, 8.98, 19.03], [1.269, 0.15, 13.828], [0.804, 4.175, 12.427], [6.886, 2.084, 20.804], [6.798, 0.252, 18.907], [10.343, 2.301, 17.138]]}, "structure_after_r2SCAN": {"cell_angstrom": [10.5, 10.5, 30.0], "elements": "O O O O O O O O O Si O O Si Si O Si Si Si O O O O O O O Si O O O O O Si O O O O O O O O O O Si Si Si O Si O O O Si O O O Si Si O O Si Si Si O Si O Si Si O O Si O Si Si O Hf O O O O O O O Hf Hf O O O Hf Hf O Hf O O O Hf Hf O Hf O O O Hf O O O O O O Hf O O O O Hf O O Hf O Hf Hf O O O O Hf O Hf O O O O O Hf O Hf Hf O Hf Hf O Hf O Hf O O O Ta Ta O O Sr Sr O O O O O O O O Ta O Ta O Ta Ta O O O O", "tags": "1001000100101011101011011101100011011110001100100000001011101111101100002221211212211121211222111111121212112122211111221221121112222212212221221111111111111111111111111", "positions_angstrom": [[1.451, 2.429, 10.483], [7.977, 2.748, 7.114], [0.426, 9.484, 7.697], [2.627, 9.699, 12.915], [2.584, 2.646, 5.987], [4.185, 0.449, 6.448], [9.515, 9.741, 5.51], [1.847, 5.651, 10.262], [2.039, 4.202, 8.013], [7.746, 1.691, 8.31], [9.592, 9.432, 10.036], [6.371, 1.012, 7.853], [2.548, 1.528, 9.669], [0.568, 9.525, 6.07], [5.018, -0.205, 14.976], [5.426, 5.491, 9.799], [0.298, 5.356, 13.312], [9.56, 9.828, 8.484], [4.466, 9.049, 11.007], [1.297, 8.131, 5.573], [8.495, 6.068, 10.439], [3.993, 2.278, 9.803], [8.597, 4.931, 5.873], [8.379, 8.198, 12.037], [7.5, 1.996, 9.883], [1.707, 2.87, 12.027], [0.085, 3.268, 6.485], [6.654, 6.255, 12.364], [5.847, 7.141, 9.906], [8.351, 9.051, 7.729], [9.152, 0.88, 8.314], [5.559, 10.349, 7.106], [3.336, 3.013, 12.213], [9.237, 5.872, 12.978], [2.138, 6.81, 7.749], [2.516, 0.133, 10.442], [6.654, 9.928, 10.28], [5.734, 1.729, 11.682], [0.407, 5.153, 14.869], [9.245, 4.48, 8.457], [2.243, 1.184, 8.139], [7.773, 6.522, 7.824], [8.195, 6.597, 11.942], [2.284, 6.64, 11.488], [9.147, 3.828, 6.948], [1.614, 5.299, 5.69], [4.628, 2.861, 11.195], [8.038, 7.598, 5.487], [1.598, 0.23, 5.737], [6.657, 4.666, 9.084], [1.607, 3.85, 6.495], [4.051, 5.562, 9.007], [10.165, 6.702, 6.853], [6.602, 9.758, 5.966], [6.971, 0.891, 10.969], [1.216, 6.734, 6.414], [1.285, 1.758, 13.146], [3.844, 6.408, 11.949], [5.549, 8.795, 9.842], [2.69, 1.112, 6.57], [5.124, 6.386, 12.952], [1.302, 6.518, 12.749], [9.156, 9.566, 11.6], [2.107, 8.105, 10.864], [2.932, 9.399, 11.362], [8.066, 5.465, 9.004], [5.2, 4.376, 11.02], [8.224, 0.396, 11.901], [8.619, 6.443, 6.451], [5.19, 9.317, 8.338], [2.451, 5.576, 8.761], [8.099, 9.102, 6.117], [4.563, 3.282, 22.648], [3.094, 6.782, 24.036], [1.798, 1.535, 24.411], [0.601, 5.026, 20.796], [4.24, 8.532, 24.461], [0.708, 10.036, 18.907], [5.995, 4.983, 20.702], [7.093, 3.284, 22.458], [9.197, 3.198, 19.078], [5.68, 5.032, 22.939], [0.429, 1.535, 22.936], [0.743, 1.532, 20.887], [7.442, 1.356, 16.519], [6.71, 3.069, 18.55], [0.43, 8.534, 22.934], [-0.326, 1.336, 19.161], [9.491, 1.532, 24.462], [2.142, -0.177, 20.343], [3.227, 8.602, 20.564], [1.799, 8.537, 24.408], [1.797, 5.038, 24.41], [3.093, -0.218, 24.038], [7.553, 3.203, 20.453], [3.336, 1.433, 20.582], [2.11, 3.3, 20.207], [3.178, 5.141, 20.624], [4.098, 1.776, 17.02], [8.529, 5.075, 20.467], [4.715, 8.514, 19.111], [1.843, 6.784, 22.451], [8.726, -0.2, 18.648], [4.238, 5.031, 24.461], [0.631, 8.478, 20.78], [7.048, 5.035, 24.415], [4.768, 8.613, 16.898], [4.68, 1.526, 19.08], [-0.687, 3.285, 22.649], [5.975, 8.535, 20.785], [-0.686, 6.784, 22.648], [9.492, 8.534, 24.461], [8.344, 6.784, 24.041], [8.502, 8.569, 20.434], [1.518, 2.022, 18.666], [4.599, 5.245, 19.159], [9.974, 0.13, 14.808], [8.899, -0.106, 16.446], [3.092, 3.281, 24.039], [7.094, -0.216, 22.457], [8.756, 6.811, 18.72], [7.05, 1.536, 24.416], [7.095, 6.783, 22.457], [3.699, -0.011, 16.484], [1.216, 4.461, 18.55], [5.681, 1.534, 22.941], [3.875, 3.365, 19.083], [0.621, 6.918, 18.826], [5.992, 6.836, 18.846], [1.843, -0.216, 22.452], [4.565, -0.216, 22.649], [8.346, -0.218, 24.04], [-0.685, -0.216, 22.645], [0.429, 5.035, 22.935], [2.052, 6.822, 20.329], [4.24, 1.533, 24.466], [5.681, 8.533, 22.938], [7.322, -0.181, 20.322], [4.567, 6.783, 22.648], [8.343, 3.283, 24.043], [7.049, 8.536, 24.414], [7.344, 6.773, 20.315], [1.841, 3.284, 22.454], [9.491, 5.034, 24.464], [6.568, 6.69, 15.815], [8.154, 2.93, 17.253], [-0.509, 5.178, 19.031], [4.938, 5.123, 13.988], [7.612, 9.114, 15.49], [1.576, 3.2, 16.582], [9.151, 6.68, 15.905], [8.562, 1.412, 20.627], [9.839, 8.677, 17.096], [3.444, 6.875, 18.797], [7.255, 3.901, 15.795], [5.106, 7.758, 13.808], [2.032, 0.048, 15.468], [3.454, -0.26, 18.569], [9.283, 4.676, 17.222], [5.824, 8.676, 15.317], [0.022, 9.669, 12.434], [5.802, 5.045, 15.669], [4.605, 4.895, 17.028], [-0.579, 8.513, 19.061], [1.072, 0.044, 13.811], [0.743, 4.09, 12.393], [6.032, 1.636, 20.73], [5.938, -0.203, 18.86], [9.818, 1.788, 17.077]]}, "run_times": ["melt and quench of 2 cells with the learned potential PET-MAD, 64 runs (169 atoms): 2,132 to 3,980 s each on 4 vCPUs (AMD EPYC, Intel Xeon).", "r²SCAN relaxation, 128 runs (169 atoms): 130 to 752 s each on 16 vCPUs (AMD EPYC, Intel Xeon).", "HSE06 single point, 4 runs (169 atoms): 419 to 652 s each on 16 vCPUs (AMD EPYC)."]}